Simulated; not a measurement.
{"formula": "Al2Se3", "space_group": "Imm2", "property": "electric field gradients and quadrupole couplings", "method": {"name": "r²SCAN+rVV10", "program": "dft", "known_error": "In our tests on 74 crystals, 83 quadrupole couplings of various elements lay typically 10% from the measured ones, and within 25% four times in five, though small ones can be far off."}, "notes": ["The gradients are for atoms at rest. Vzz is the tensor's principal value of largest size. A coupling is the size of eQVzz/h, for the isotope's tabulated quadrupole moment Q (Stone, IAEA, INDC(NDS)-0833, 2021). A site's number counts its element's sites in the structure's order.", "The remaining notes are on the crystal's structure and ground state.", "The gap in r²SCAN+rVV10 is typically 20 to 30% too narrow, by our tests."], "caution": "The crystal's structure or ground state is in some doubt; see the notes after the results.", "structure": {"cell": {"a": 3.834, "b": 11.582, "c": 5.579}, "sites": [["Al", "4d", 0, 0.1594, 0], ["Se", "2a", 0, 0, 0.25], ["Se", "4d", 0, 0.337, 0.2312]], "relaxed_in": "r²SCAN+rVV10", "starting_structure": "a guess, made by putting other elements into another crystal's structure, and relaxing or resizing it with learned potentials"}, "values": {"sites": {"Al": {"Vzz_1e21_V_per_m2": -1.92, "asymmetry": 0.1, "Vzz_axis": "towards a neighbouring Se", "isotope": "27Al", "quadrupole_coupling_size_MHz": 6.79, "highest_NQR_line_MHz": 2.03}, "Se1": {"Vzz_1e21_V_per_m2": -23.2, "asymmetry": 0.48}, "Se2": {"Vzz_1e21_V_per_m2": -15.4, "asymmetry": 0.02}}}, "ground_state": {"method": "r²SCAN+rVV10", "program": "dft", "energy_above_hull_meV_per_atom": 9, "magnetic_order": "none"}, "notes_on_the_results": {"notes": ["Among the atoms of Al, Vzz lies along 2 different directions.", "By Löwdin's projections, Al's p orbital along the axis of Vzz holds 0.57 electrons, and the two across it 0.54 each on average. These counts move charge from anions to cations, so they compare only between sites with like neighbours, and to about 0.03 electron. In our tests an imbalance of under 0.2 electron followed the gradient poorly.", "The remaining notes are on the crystal's structure and ground state.", "The crystal lies 9 meV per atom above another structure of this formula, one built by analogy with a form of GaCrSe₃, in space group Pnma."]}, "run_times": {"this_property": ["r²SCAN+rVV10 single point with electric field gradients (5 atoms, 320 k-points): 16 s on 4 vCPUs (Intel Xeon).", "r²SCAN+rVV10 single point (5 atoms, 320 k-points): 26 s on 4 vCPUs (Intel Xeon).", "Together these used 2.8 vCPU-minutes."]}}